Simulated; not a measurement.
{"formula": "FeAlTeO6", "space_group": "P-31c", "property": "altermagnetism and spin splitting", "method": {"name": "r²SCAN+U (U = 2.5 eV on Fe)", "program": "dft", "known_error": "Its classing of a given order agreed with a second analysis for all 137 antiferromagnets in our tests, and r²SCAN overstated the largest splitting by 40% in the one metal that we set against photoemission (Yang et al., arXiv:2405.12575)."}, "notes": ["In the calculated order, spins are opposed in all of the Fe–Fe pairs at 4.39 Å and in none at 4.93 Å. The real crystal's pattern can be another.", "The remaining notes are on the crystal's structure and ground state.", "In our tests on oxides, the gap in r²SCAN with a U missed measured ones by 0.5 eV on average, and was about as often too wide as too narrow.", "r²SCAN+U can choose the wrong magnetic order, or give one to a crystal that really has none."], "values": {"is_altermagnet": true, "largest_spin_moment_within_a_sphere_μB": 4.11, "wave_type": "g", "mean_splitting_in_the_top_1_eV_of_filled_states_eV": 0.014, "mean_splitting_in_the_bottom_1_eV_of_empty_states_eV": 0.007, "largest_splitting_in_those_filled_states_eV": 0.128, "is_clearly_below_other_sorts_of_order": true, "best_other_order_less_best_altermagnet_meV_per_magnetic_atom": 7.8}, "structure": {"cell": {"a": 4.926, "c": 8.771}, "sites": [["Fe", "2b", 0, 0, 0], ["Al", "2c", "1/3", "2/3", 0.25], ["Te", "2d", "2/3", "1/3", 0.25], ["O", "12i", 0.0036, 0.3493, 0.1323]], "relaxed_in": "r²SCAN+U (U = 2.5 eV on Fe)", "starting_structure": "a calculated one from the Alexandria database"}, "ground_state": {"method": "r²SCAN+U", "program": "dft", "energy_above_hull_meV_per_atom": 70, "magnetic_order": "antiferromagnetic"}, "notes_on_the_results": {"notes": ["It is an altermagnet, of g-wave type. No translation or inversion takes one spin's atoms to the other's, but a twofold rotation does. So the two spins' bands are split, with a sign that changes across four surfaces through Γ. Of the orders that were searched, the best that isn't an altermagnet lies 7.8 meV per Fe higher. That compares the best order of each sort on the structure and k-points of the search's rougher runs, and so leaves out what each gains by relaxing. An order that alternates from cell to cell is no altermagnet. For each of the 3 distinct ways to double the cell, the one that is most like this order was also run, with no atom moved from this order's own relaxed structure. The lowest of those, which alternates across the (001) planes, lies 9.8 meV per Fe higher. The energy that is given for the best other order counts the lowest of the doubled cells too.", "The splittings leave out spin–orbit coupling, and are between each band and the same band of the other spin at its k-point. A mean splitting is over a mesh of 1,009 k-points that is skewed to keep off the planes where symmetry allows no splitting. The largest splitting found in the top 1 eV of the filled states is 0.13 eV, between −1.11 and −0.98 eV from the valence top, at a point near k = (0.32, 0.03, 0.41). Bands are paired in order of energy, which understates a splitting where they cross. Here k is in the reciprocal axes of the conventional cell."]}, "run_times": {"this_property": ["r²SCAN+U single point with band energies (18 atoms, 320 k-points, bands at 504 k-points, spin-polarised): 38 s on 16 vCPUs (AMD EPYC).", "r²SCAN+U single point, 4 runs (spin-polarised): from 10 s (18 atoms, 144 k-points) to 24 s (36 atoms, 72 k-points) on 16 vCPUs (AMD EPYC), summing to 73 s.", "Together these used 30 vCPU-minutes."]}}